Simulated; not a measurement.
{"material": "R-3m PtCoO₂(01-12) on I4/mmm MoSi₂(101)", "family": "joints between two conductors", "design": {"substrate": "MoSi2", "film": "PtCoO2", "fit": 1}, "method": "One abrupt interface between two stoichiometric slabs in vacuum, at 0 K, with the film strained to the substrate. Indices are on the axes of each space group's standard setting. Each crystal was relaxed beforehand in r²SCAN+rVV10 in VASP. The learned potential PET-MAD ranked its faces and endings, and with D3 chose the arrangement, and but for magnetic metals and some other magnets set the film's thinning and inner displacements and each slab's far face, which DFT holds as they are. r²SCAN+rVV10 in our DFT code (PAW, 480 eV, dipole correction) relaxed up to 6 Å on each side of the interface, and the same atoms of each slab alone, for up to three pairs of endings. The values are those of the pair with the highest work of separation less the cost of its two cuts, which is the potential's less what the bare slabs gain in DFT.", "check_against_measurements": {"summary": "The works were compared with published values for 30 pairs. The 6 pairs of solid elements, whose values rest on estimated surface energies, were 0.27 J/m² off (root mean square), but the 24 of a metal on a carbide, nitride or boride, mostly measured as liquid drops and then raised by 28% (the median by which the solid metals' calculated surface energies exceed their liquids' measured surface tensions), were 1.3 J/m² too high on average, and their differences hardly beat predicting none (1.15 against 1.26 J/m²). The work functions of 41 faces, nearly all of elements, were 0.31 eV off, and 0.11 eV too low on average. Works between other compounds, and the distance, are unchecked. About a fifth of the library was added after this comparison: most of its magnets, ordered alloys and semimetals, every crystal of over 24 atoms, and those with Pr, Nd or a noble gas.", "properties": {"work of separation": {"bar": "missed, with an error in a change of 1.18 J/m², against a bar of 0.45 and 1.44 for predicting no change", "least_change_taken_as_resolved": "1.45 J/m²"}, "contact potential": {"bar": "missed, with an error in a change of 0.41 eV, against a bar of 0.30 and 0.82 for predicting no change", "least_change_taken_as_resolved": "0.45 eV"}}}, "warnings": ["Nothing tests how far the two crystals would react in time, or whether this interface could be grown. Other faces, endings or oxygen contents can give very different values."], "substrate": {"formula": "MoSi2", "space_group": "I4/mmm", "lattice_lengths_A": [3.198, 3.198, 7.817], "face": "(101)", "cells_in_the_ending": 1, "outer_planes_before_relaxing": "Si, Mo at 1.0 Å, Si at 2.0 Å, Si at 3.0 Å", "on_the_relaxed_bare_face": "each element's outermost atom lies at a depth of 0.0 Å for Si and 0.9 Å for Mo", "bare_work_function_eV": 5.12}, "film": {"formula": "PtCoO2", "space_group": "R-3m", "lattice_lengths_A": [2.815, 2.815, 17.819], "face": "(01-12)", "cells_in_the_ending": 1, "outer_planes_before_relaxing": "O, PtCo at 0.5 Å, O at 1.1 Å, O at 2.4 Å", "on_the_relaxed_bare_face": "each element's outermost atom lies at a depth of 0.0 Å for O, 0.5 Å for Co and 0.5 Å for Pt", "note": "The lattice lengths are the unstrained crystal's, and the bare levels the strained film's.", "bare_work_function_eV": 4.98}, "fit": "3 cells of PtCoO₂(01-12) on 4 of MoSi₂(101), with [01-1-1] along [010], in 54.0 Å² and 108 atoms; the film is strained by +3.9% and +0.0% in the plane and −1.3% along its normal", "values": {"work_of_separation_J_per_m2": 2.61, "shortest_distance_across_A": 1.72, "contact_potential_eV": -0.15}, "standard_errors": {}, "definitions": {"work_of_separation_J_per_m2": "The energy to part the interface into two relaxed slabs, with the film still strained.", "shortest_distance_across_A": "The shortest distance between an atom of the substrate and one of the film.", "contact_potential_eV": "The film's work function less the substrate's, on the bare faces that join."}, "search": ["the learned potential PET-MAD, with D3's dispersion, relaxed 32 placings, and has a work of separation of 3.01 J/m² for this one", "MoSi₂ ends, before relaxing and in one cell of its face, in Si, Mo at 1.0 Å, Si at 2.0 Å, Si at 3.0 Å", "PtCoO₂ ends, before relaxing and in one cell of its face, in O, PtCo at 0.5 Å, O at 1.1 Å, O at 2.4 Å"], "other_endings": [], "bonding": "shortest distance across 1.72 Å (O–Si, the film's atom first); contacts within 1.17 times their covalent radii and 0.7 Å of both atoms' shortest: O–Si 3.7 per nm² at 1.72–1.79 Å, Co–Si 3.7 per nm² at 2.20–2.45 Å, Pt–Si 5.6 per nm² at 2.29–2.77 Å, O–Mo 1.9 per nm² at 2.29 Å, Co–Mo 1.9 per nm² at 2.86 Å, Pt–Mo 1.9 per nm² at 3.23 Å", "structure": {"cell_A": [[-6.396, 0.0, 0.0], [0.0, -8.446, 0.0], [0.0, 0.0, 35.84]], "symbols": "Si Mo Si Si Mo Si Si Mo Si Si Mo Si Si Mo Si Si Mo Si Si Mo Si Si Mo Si Si Mo Si Si Mo Si Si Mo Si Si Mo Si Si Mo Si Si Mo Si Si Mo Si Si Mo Si O Co Pt O O Co Pt O O Co Pt O O Co Pt O O Co Pt O O Co Pt O O Co Pt O O Co Pt O O Co Pt O O Co Pt O O Co Pt O O Co Pt O O Co Pt O O Co Pt O O Co Pt O", "substrate_atoms": 48, "positions_from_the_learned_potential_A": [[-3.2, -1.15, 6.87], [-3.2, -3.58, 7.77], [-1.6, -1.81, 8.68], [-1.6, -4.22, 9.65], [-3.2, -2.43, 10.67], [-1.6, -0.62, 11.64], [-1.6, -3.0, 12.61], [-3.19, -1.2, 13.6], [-3.17, -3.62, 14.57], [-1.64, -1.77, 15.58], [-4.73, -4.21, 16.37], [-3.19, -2.47, 17.46], [-1.6, -5.37, 6.87], [-1.6, -7.8, 7.77], [-6.39, -6.04, 8.68], [-6.4, -8.44, 9.65], [-1.6, -6.65, 10.67], [-6.4, -4.85, 11.64], [-6.39, -7.24, 12.62], [-1.6, -5.44, 13.6], [-1.61, -7.87, 14.63], [-0.04, -6.0, 15.52], [-3.24, -8.45, 16.57], [-1.62, -6.75, 17.38], [-6.4, -1.15, 6.87], [-6.39, -3.58, 7.77], [-4.8, -1.81, 8.68], [-4.8, -4.22, 9.65], [-0.0, -2.43, 10.67], [-4.8, -0.62, 11.64], [-4.8, -3.0, 12.61], [-0.01, -1.2, 13.61], [-0.02, -3.62, 14.59], [-4.77, -1.8, 15.55], [-1.61, -4.22, 16.5], [-6.37, -2.54, 17.32], [-4.8, -5.37, 6.87], [-4.8, -7.8, 7.77], [-3.2, -6.04, 8.68], [-3.2, -8.44, 9.65], [-4.8, -6.65, 10.67], [-3.2, -4.85, 11.64], [-3.2, -7.23, 12.62], [-4.8, -5.44, 13.59], [-4.8, -7.86, 14.62], [-3.18, -6.02, 15.56], [-6.36, -0.04, 16.57], [-4.95, -6.48, 17.31], [-0.33, -2.85, 28.97], [-1.45, -1.45, 28.52], [-4.8, -2.85, 28.48], [-2.76, -2.85, 28.14], [-1.12, -1.45, 26.71], [-2.32, -2.85, 26.26], [-5.51, -1.45, 26.21], [-3.52, -1.45, 25.76], [-1.85, -2.86, 24.43], [-3.04, -1.45, 23.94], [-6.24, -2.85, 23.94], [-4.25, -2.85, 23.47], [-2.59, -1.46, 22.11], [-3.82, -2.86, 21.64], [-0.6, -1.45, 21.63], [-5.01, -1.44, 21.16], [-3.37, -2.89, 19.81], [-4.45, -1.44, 19.25], [-1.4, -2.84, 19.32], [-5.74, -2.8, 18.9], [-0.33, -5.67, 28.97], [-1.45, -4.26, 28.52], [-4.8, -5.67, 28.48], [-2.76, -5.67, 28.14], [-1.12, -4.26, 26.71], [-2.32, -5.67, 26.26], [-5.51, -4.26, 26.21], [-3.52, -4.26, 25.76], [-1.85, -5.67, 24.43], [-3.04, -4.26, 23.94], [-6.24, -5.67, 23.94], [-4.24, -5.67, 23.46], [-2.59, -4.27, 22.11], [-3.8, -5.67, 21.62], [-0.59, -4.27, 21.66], [-5.01, -4.28, 21.17], [-3.33, -5.66, 19.76], [-4.53, -4.28, 19.22], [-1.31, -5.62, 19.33], [-5.67, -5.76, 18.8], [-0.33, -0.04, 28.97], [-1.45, -7.08, 28.52], [-4.8, -0.03, 28.48], [-2.76, -0.04, 28.14], [-1.12, -7.08, 26.71], [-2.32, -0.04, 26.26], [-5.51, -7.08, 26.21], [-3.52, -7.08, 25.76], [-1.85, -0.04, 24.43], [-3.04, -7.08, 23.94], [-6.24, -0.04, 23.94], [-4.24, -0.04, 23.46], [-2.58, -7.08, 22.11], [-3.79, -0.05, 21.64], [-0.59, -7.08, 21.65], [-4.99, -7.09, 21.19], [-3.26, -0.08, 19.79], [-4.44, -7.16, 19.31], [-1.29, -0.05, 19.23], [-5.68, -0.08, 18.72]], "relaxed_positions_A": [[-3.2, -1.15, 6.87], [-3.2, -3.58, 7.77], [-1.6, -1.81, 8.68], [-1.6, -4.22, 9.65], [-3.2, -2.43, 10.67], [-1.6, -0.62, 11.64], [-1.6, -3.02, 12.61], [-3.19, -1.21, 13.61], [-3.17, -3.64, 14.57], [-1.63, -1.8, 15.61], [-4.73, -4.26, 16.37], [-3.23, -2.54, 17.42], [-1.6, -5.37, 6.87], [-1.6, -7.8, 7.77], [-6.39, -6.04, 8.68], [-6.4, -8.44, 9.65], [-1.6, -6.65, 10.67], [-6.4, -4.85, 11.64], [-6.4, -7.25, 12.62], [-1.61, -5.45, 13.6], [-1.62, -7.89, 14.66], [-0.04, -6.04, 15.53], [-3.28, -8.48, 16.6], [-1.61, -6.8, 17.41], [-6.4, -1.15, 6.87], [-6.39, -3.58, 7.77], [-4.8, -1.81, 8.68], [-4.8, -4.22, 9.65], [-0.0, -2.43, 10.67], [-4.8, -0.62, 11.64], [-4.8, -3.02, 12.62], [-0.01, -1.21, 13.62], [-0.02, -3.64, 14.6], [-4.78, -1.83, 15.55], [-1.6, -4.26, 16.52], [-6.33, -2.61, 17.33], [-4.8, -5.37, 6.87], [-4.8, -7.8, 7.77], [-3.2, -6.04, 8.68], [-3.2, -8.44, 9.65], [-4.8, -6.65, 10.67], [-3.2, -4.85, 11.64], [-3.2, -7.25, 12.62], [-4.8, -5.46, 13.58], [-4.8, -7.87, 14.63], [-3.18, -6.06, 15.58], [-6.34, -0.08, 16.6], [-4.97, -6.51, 17.33], [-0.33, -2.88, 28.99], [-1.45, -1.48, 28.54], [-4.8, -2.88, 28.5], [-2.76, -2.89, 28.16], [-1.12, -1.48, 26.74], [-2.32, -2.89, 26.29], [-5.51, -1.48, 26.24], [-3.52, -1.48, 25.79], [-1.85, -2.89, 24.46], [-3.04, -1.48, 23.97], [-6.24, -2.89, 23.97], [-4.25, -2.89, 23.5], [-2.57, -1.49, 22.15], [-3.8, -2.9, 21.67], [-0.57, -1.48, 21.68], [-4.98, -1.47, 21.19], [-3.33, -2.91, 19.86], [-4.4, -1.47, 19.28], [-1.34, -2.87, 19.42], [-5.72, -2.82, 18.93], [-0.33, -5.7, 28.99], [-1.45, -4.29, 28.54], [-4.8, -5.7, 28.5], [-2.76, -5.7, 28.16], [-1.12, -4.29, 26.74], [-2.32, -5.7, 26.29], [-5.51, -4.29, 26.24], [-3.52, -4.29, 25.79], [-1.85, -5.7, 24.46], [-3.04, -4.3, 23.97], [-6.24, -5.7, 23.97], [-4.25, -5.7, 23.49], [-2.57, -4.3, 22.14], [-3.77, -5.7, 21.65], [-0.56, -4.31, 21.71], [-4.99, -4.31, 21.21], [-3.28, -5.69, 19.8], [-4.5, -4.3, 19.23], [-1.27, -5.67, 19.37], [-5.63, -5.8, 18.83], [-0.33, -0.07, 28.99], [-1.45, -7.11, 28.54], [-4.8, -0.07, 28.5], [-2.76, -0.07, 28.16], [-1.12, -7.11, 26.74], [-2.32, -0.07, 26.29], [-5.51, -7.11, 26.24], [-3.52, -7.11, 25.79], [-1.85, -0.07, 24.46], [-3.04, -7.11, 23.97], [-6.24, -0.07, 23.97], [-4.25, -0.07, 23.49], [-2.56, -7.11, 22.14], [-3.76, -0.08, 21.67], [-0.56, -7.11, 21.68], [-4.96, -7.12, 21.21], [-3.23, -0.11, 19.85], [-4.4, -7.19, 19.34], [-1.22, -0.11, 19.37], [-5.66, -0.12, 18.79]], "largest_force_eV_per_A": 0.064}, "run_times": ["structure search with the learned potential PET-MAD and D3 (108 atoms): 163 s on 16 vCPUs (AMD EPYC).", "r²SCAN+rVV10 relaxation of a slab in our DFT code, 3 runs (48 to 108 atoms): 68 to 360 s each on 16 vCPUs (Intel Xeon).", "r²SCAN+rVV10 single point of a slab in our DFT code, 3 runs (48 to 108 atoms): 58 to 369 s each on 16 vCPUs (AMD EPYC, Intel Xeon)."]}